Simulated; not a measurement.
{"formula": "KSbOSe", "space_group": "Cc", "property": "Mössbauer parameters", "of": {"nucleus": "121Sb"}, "method": {"name": "r²SCAN+rVV10", "program": "dft", "known_error": "In our tests its isomer shifts missed 16 measured ones by 0.5 mm/s on average, and its quadrupole couplings missed 83 measured ones of various elements, three of them Sb's, by 10% in the median."}, "notes": ["The parameters are for atoms at rest. Velocities are for the γ ray of 37.13 keV. The coupling is eQVzz, for the ground level's tabulated quadrupole moment Q of −543 mb (Stone, IAEA, INDC(NDS)-0833, 2021).", "The isomer shift is against InSb, from the density at the nucleus by a straight line that is fitted to the measured shifts of 16 sites. In our tests that line put InSb itself at +0.47 mm/s, and not at zero. How well it ranks similar crystals hasn't been tested.", "Spin–orbit coupling is left out, which can move the gradients at and beside Sb. In our tests it moved some heavy elements' by next to nothing, and Bi's in Bi₂Se₃ by over half.", "The remaining notes are on the crystal's structure and ground state.", "The gap in r²SCAN+rVV10 is typically 20 to 30% too narrow, by our tests.", "With spin–orbit coupling a gap in r²SCAN+rVV10 is usually too narrow, so it needn't be nearer the real one than the gap without."], "values": {"sites": {"Sb": {"isomer_shift_mm_per_s": -3.12, "quadrupole_coupling_mm_per_s": 13.83, "Vzz_1e21_V_per_m2": -31.5, "asymmetry": 0.34, "Vzz_axis": "at 60° to its shortest bond (to O)"}}}, "structure": {"cell": {"a": 7.282, "b": 10.711, "c": 5.823, "beta": 114.36}, "sites": [["K", "4a", 0, 0.126, 0], ["Sb", "4a", 0.0434, 0.43, 0.7357], ["O", "4a", 0.2236, 0.4958, 0.0899], ["Se", "4a", 0.307, 0.1206, 0.6463]], "relaxed_in": "r²SCAN+rVV10", "starting_structure": "a calculated one from the Open Quantum Materials Database"}, "ground_state": {"method": "r²SCAN+rVV10", "program": "dft", "energy_above_hull_meV_per_atom": 41, "magnetic_order": "none"}, "notes_on_the_results": {"notes": ["By Löwdin's projections, Sb's valence shell holds 1.70 s and 2.25 p electrons, of which the p orbital along the axis of Vzz holds 0.99 electrons, and the two across it 0.63 each on average. These counts move charge from anions to cations, so they compare only between sites with like neighbours, and to about 0.03 electron. In our tests such counts followed large changes of a gradient, but not always those of about 10%. In a few test crystals an s electron was worth about −19 mm/s of shift, and a p electron +1."]}, "run_times": {"this_property": ["r²SCAN+rVV10 single point with electric field gradients (8 atoms, 200 k-points): 52 s on 4 vCPUs (Intel Xeon).", "r²SCAN+rVV10 single point (8 atoms, 200 k-points): 77 s on 4 vCPUs (Intel Xeon).", "Together these used 8.6 vCPU-minutes."]}}